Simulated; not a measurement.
{"formula": "Sr2Fe4CP3", "space_group": "Amm2", "property": "relaxed structure and formation energy", "method": {"name": "r²SCAN", "program": "dft", "known_error": "On magnetic metals in our tests, it missed measured formation enthalpies by 0.08 eV per atom and volumes by 2% on average. Its competing phases and elements may have used any of our builds. Put on one zero, their energies agreed within 0.13 meV per atom in nine of ten, but about one magnetic run in fifty ended in another state."}, "notes": ["A learned potential took the relaxation's first steps, and DFT finished it. No distortion of lower symmetry was looked for, except any that an order of spins or orbitals brings, so the crystal may be unstable against one.", "The hull is built from a list of measured and predicted phases of these elements, in the same method. Most of those were relaxed by a learned potential and then loosely by DFT, which in a few left the potential's cell as it was.", "In our tests the cohesive energies of 22 transition metals missed by 0.4 eV per atom on average, and a compound carries its elements' errors in proportion.", "The states at the Fermi level are averaged over about 0.1 eV.", "A label such as Sr1 counts that element's sites, in the structure's order.", "Our list of phases has no other structure of this formula, so none was compared.", "r²SCAN puts the magnetic metals Cr, Fe and Co too low in energy beside many of their compounds, so one that has been made can seem unstable, most of all where that element is among its competing phases. In our tests, the formation energies of CoSb, Co₂P, Zr₂Co, HfCo₂, FeGe, FeSi and Cr₃Si lay about 0.1 to 0.2 eV per atom above measured ones, but those of Pt's alloys with Cr or Fe (CrPt₃, FePt, FePt₃ and Fe₃Pt) lay about as far below.", "r²SCAN can give a metal moments that are too large, or that the real one lacks, and can choose the wrong order."], "values": {"formation_energy_eV_per_atom": -0.546, "energy_above_hull_meV_per_atom": 110, "cohesive_energy_eV_per_atom": 4.55, "band_gap_eV": 0.0, "states_at_fermi_level_per_eV_per_atom": 0.32, "unenhanced_sommerfeld_coefficient_mJ_per_K2_per_mol_of_atoms": 0.76, "density_g_per_cm3": 5.07, "volume_Å3_per_atom": 16.5, "magnetic_order": "antiferromagnetic", "kind_of_order_is_decided_in_this_method": true, "net_moment_μB_per_formula_unit": 0.0, "dimensions_of_bonding": 3, "is_polar": true, "nearest_neighbours_Å": {"Fe–C": 1.95, "Fe–P": 2.25, "Sr–P": 3.11}, "neighbours": {"Sr1": "6 P (2 at 3.11, 2 at 3.17 and 2 at 3.19 Å), 4 Fe at 3.40 Å and 2 C at 3.40 Å [1 more C at 3.78 Å]", "Sr2": "6 P (2 at 3.13, 2 at 3.14 and 2 at 3.24 Å) and 2 C at 3.35 Å [SrP₆C₂ cube]", "Fe": "1 C at 1.95 Å, 3 P (1 at 2.25, 1 at 2.27 and 1 at 2.30 Å) and 4 Fe at 2.52 to 2.76 Å [FeCP₃ tetrahedron, angles 103 to 126°]", "C": "4 Fe at 1.95 Å and 4 Sr (2 at 3.35 and 2 at 3.40 Å)", "P1": "4 Fe at 2.30 Å and 4 Sr (2 at 3.14 and 2 at 3.17 Å)", "P2 and P3": "4 Fe at 2.25 to 2.27 Å and 4 Sr at 3.11 to 3.24 Å"}, "shortest_distances_of_other_pairs_Å": {"Sr–Fe": 3.39, "Sr–Sr": 3.74}, "lowest_mixture_of_other_formulas": [{"formula": "SrFe2P2", "space_group": "I4/mmm", "share_of_atoms": 0.625, "formation_energy_eV_per_atom": -0.789, "structure_is_from": "the Materials Project"}, {"formula": "Sr2C6P", "space_group": "P-3m1", "share_of_atoms": 0.15, "formation_energy_eV_per_atom": -0.444, "structure_is_from": "our own calculations"}, {"formula": "Fe", "share_of_atoms": 0.15}, {"formula": "Sr5P4", "space_group": "Cmce", "share_of_atoms": 0.075, "formation_energy_eV_per_atom": -1.285, "structure_is_by_analogy": true}], "energy_above_that_mixture_meV_per_atom": 110}, "structure": {"cell": {"a": 5.247, "b": 5.339, "c": 11.777}, "sites": [["Sr", "2a", 0, 0, 0], ["Sr", "2b", 0.5, 0, 0.5022], ["Fe", "8f", 0.2399, 0.2419, 0.7413], ["C", "2a", 0, 0, 0.6788], ["P", "2a", 0, 0, 0.355], ["P", "2b", 0.5, 0, 0.1411], ["P", "2b", 0.5, 0, 0.8457]], "relaxed_in": "r²SCAN", "before_relaxation": {"source": "a calculated one, made by putting other elements into a structure from the Materials Project or the Crystallography Open Database and relaxing it with the learned potential PET-OMat", "space_group": "Amm2", "cell": {"a": 5.289, "b": 5.276, "c": 11.343}, "sites": [["Sr", "2a", 0, 0, 0], ["Sr", "2b", 0.5, 0, 0.4973], ["Fe", "8f", 0.2412, 0.2421, 0.7434], ["C", "2a", 0, 0, 0.6923], ["P", "2a", 0, 0, 0.3481], ["P", "2b", 0.5, 0, 0.1496], ["P", "2b", 0.5, 0, 0.8437]]}}, "notes_on_the_results": {"notes": ["Through its 2 C and 6 P, each Sr shares faces with 4 Sr, edges with 4 Sr and 8 Fe, and corners with 16 Fe. Through its 1 C and 3 P, Fe shares edges with 4 Sr and 4 Fe, and corners with 8 Sr and 4 Fe (Fe–C/P–Fe 109 to 136°).", "The formation energy is relative to fcc Sr (ferromagnetic in r²SCAN, unlike the real metal; the moments lower that metal by about 8 meV per Sr atom), ferromagnetic bcc Fe, graphite and black P (measured enthalpies usually start from red P or else from white P, which lies higher)."]}, "run_times": {"relaxation_and_ground_state": ["r²SCAN single point, 11 runs (10 atoms): from 14 s (200 k-points, light settings) to 48 s (640 k-points) on 4 vCPUs (Intel Xeon), summing to 5.0 min.", "r²SCAN single point, 37 runs (spin-polarised): from 8 s (10 atoms, 200 k-points, light settings) to 72 s (10 atoms, 640 k-points) on 16 vCPUs, summing to 14 min.", "r²SCAN relaxation, 12 runs (spin-polarised): from 30 s (10 atoms, 200 k-points, 7 steps) to 2.4 min (20 atoms, 120 k-points, 11 steps) on 16 vCPUs, summing to 12 min.", "r²SCAN single point with band energies (20 atoms, 320 k-points, bands at 160 k-points, spin-polarised): 2.8 min on 16 vCPUs (Intel Xeon).", "Together these used 8.1 vCPU-hours."]}}